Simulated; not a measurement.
{"formula": "Ti2NbSe4", "space_group": "C2/m", "property": "electric field gradients and quadrupole couplings", "method": {"name": "r²SCAN", "program": "dft", "known_error": "In our tests on 74 crystals, none a known magnet or with a U, 83 quadrupole couplings lay typically 10% from the measured ones, but small ones can be far off, and in four salts with nearly degenerate d orbitals Fe's Mössbauer splittings were mostly 1.6 to 3 times too large."}, "notes": ["The gradients are for atoms at rest. Vzz is the tensor's principal value of largest size. A coupling is the size of eQVzz/h, for the isotope's tabulated quadrupole moment Q (Stone, IAEA, INDC(NDS)-0833, 2021). A site's number counts its element's sites in the structure's order.", "The gradients are those of the magnetic state, whose order, uneven filling of the orbitals or slight distortion can give a site a gradient or an asymmetry that the structure's symmetry forbids. Where it makes a site's atoms differ, the largest is given. An NQR line leaves out the hyperfine field of that order, which would split it.", "The remaining notes are on the crystal's structure and ground state.", "Without a U, r²SCAN can turn an insulating sulfide or selenide with moments into a metal, as r²SCAN did GaV₄S₈ in our tests, though most such metals had no gap in HSE06 either.", "r²SCAN can give a metal moments that are too large, or that the real one lacks, and can choose the wrong order."], "caution": "Some of these results are doubtful; see the notes after them.", "values": {"sites": {"Ti": {"Vzz_1e21_V_per_m2": -3.18, "asymmetry": 0.28, "isotope": "49Ti", "quadrupole_coupling_size_MHz": 19.0, "highest_NQR_line_MHz": 4.04}, "Nb": {"Vzz_1e21_V_per_m2": -3.14, "asymmetry": 0.53, "Vzz_axis": "at 33° to its shortest bond (to Se)", "isotope": "93Nb", "quadrupole_coupling_size_MHz": 24.3, "highest_NQR_line_MHz": 3.95}, "Se1": {"Vzz_1e21_V_per_m2": -2.89, "asymmetry": 0.37}, "Se2": {"Vzz_1e21_V_per_m2": -3.26, "asymmetry": 0.48}}}, "structure": {"cell": {"a": 13.893, "b": 3.538, "c": 6.469, "beta": 116.66}, "sites": [["Ti", "4i", 0.2529, 0, 0.2925], ["Nb", "2a", 0, 0, 0], ["Se", "4i", 0.1161, 0, 0.4525], ["Se", "4i", 0.3621, 0, 0.0303]], "relaxed_in": "r²SCAN", "starting_structure": "a calculated one from the Alexandria database"}, "ground_state": {"method": "r²SCAN", "program": "dft", "energy_above_hull_meV_per_atom": 69, "magnetic_order": "antiferromagnetic"}, "notes_on_the_results": {"notes": ["By Löwdin's projections, Nb's d orbitals hold 4.22 electrons, and dxy + dx²−y² − (dxz + dyz)/2 − dz² is −0.02, with z along the axis of Vzz. These counts move charge from anions to cations, so they compare only between sites with like neighbours, and to about 0.03 electron. A positive imbalance makes Vzz more positive, but uneven p orbitals, which aren't counted, often outweigh it.", "At Ti, Se1 and Se2, a coarser mesh of k-points may change the gradient by up to a quarter, or by 0.04 × 10²¹ V/m² where it is small.", "The remaining notes are on the crystal's structure and ground state.", "In its magnetic order, a distortion strains the crystal by up to 0.2% and shifts atoms by up to 0.03 Å, which is averaged out in the structure that is given."]}, "run_times": {"this_property": ["r²SCAN single point with electric field gradients, 2 runs (14 atoms, spin-polarised): 2.2 min (7×7×7 k-mesh) and 6.7 min (9×9×9 k-mesh) on 16 vCPUs.", "r²SCAN single point (14 atoms, 7×7×7 k-mesh, spin-polarised): 2.6 min on 16 vCPUs (AMD EPYC).", "Together these used 3.1 vCPU-hours."]}}